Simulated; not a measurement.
{"formula": "BiSc(BO3)2", "space_group": "R-3", "property": "electronic permittivity and Born charges", "method": {"name": "HSE06 perturbation theory, with the ions held, on the structure from r²SCAN", "program": "dft", "known_error": "In our tests of HSE06 on 19 crystals without moments, the electronic permittivity was typically 2% from the measured one, and at worst 35% too low."}, "notes": ["The indices and the reflectance, at normal incidence, hold well below the gap and above the vibrations, and the polarisability is by Clausius and Mossotti's relation. A single permittivity is a mean over directions, and the single index and the reflectance follow from the mean electronic permittivity. The principal indices are listed lowest first, and the birefringence is their spread.", "Tensors have x along a and y in the plane of a and b, and a Born tensor is that of the atom at its site's listed position, with a row for each direction of the field.", "The structure's stability wasn't tested in HSE06.", "The values leave out spin–orbit coupling.", "The remaining notes are on the crystal's structure and ground state.", "With spin–orbit coupling a gap in r²SCAN is usually too narrow, so it needn't be nearer the real one than the gap without."], "structure": {"cell": {"a": 4.949, "c": 16.133}, "sites": [["Bi", "3a", 0, 0, 0], ["Sc", "3b", 0, 0, 0.5], ["B", "6c", 0, 0, 0.2438], ["O", "18f", 0.0341, 0.2937, 0.2448]], "relaxed_in": "r²SCAN", "starting_structure": "a calculated one, made by putting other elements into a structure from the Materials Project or the Crystallography Open Database and relaxing it with the learned potential PET-OMat"}, "values": {"electronic_permittivity": 3.91, "refractive_index": 1.98, "principal_refractive_indices": [1.907, 2.011, 2.011], "birefringence": 0.104, "reflectance_below_the_gap": 0.108, "electronic_polarisability_Å3_per_formula_unit": 13.4, "electronic_permittivity_tensor": [[4.04, 0, 0], [0, 4.04, 0], [0, 0, 3.64]], "born_charges_e": [{"site": "Bi", "mean": 4.68, "tensor": [[4.68, 0.06, 0], [-0.06, 4.68, 0], [0, 0, 4.69]]}, {"site": "Sc", "mean": 4.16, "tensor": [[3.97, 0.26, 0], [-0.26, 3.97, 0], [0, 0, 4.55]]}, {"site": "B", "mean": 2.32, "tensor": [[3.16, -0.47, 0], [0.47, 3.16, 0], [0, 0, 0.63]]}, {"site": "O", "mean": -2.25, "tensor": [[-2.36, 0.52, 0.89], [0.32, -2.63, 0.28], [0.74, 0.37, -1.75]]}]}, "ground_state": {"method": "r²SCAN", "program": "dft", "energy_above_hull_meV_per_atom": 0, "magnetic_order": "none"}, "notes_on_the_results": {"notes": ["The remaining notes are on the crystal's structure and ground state.", "Without spin–orbit coupling, a wide gap in r²SCAN of an oxide of Bi is typically within about 10% of the measured edge of absorption."]}, "run_times": {"this_property": ["HSE06 single point (10 atoms, 25 k-points): 5 s on 16 vCPUs (AMD EPYC).", "HSE06 DFPT permittivity and Born charges with their ground state (10 atoms, 25 k-points, further k-points of its own for the field's response): 22 s on 16 vCPUs (AMD EPYC).", "Together these used 7.2 vCPU-minutes."]}}